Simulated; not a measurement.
{"formula": "SiC", "space_group": "R3m", "property": "Raman spectrum", "method": {"name": "harmonic modes at Γ, from force constants, Born charges and Raman tensors by perturbation theory in r²SCAN, with Placzek's formula for a powder's areas at 532 nm and 300 K, off resonance", "program": "The DFT code, with our own scripts for the modes, their symmetries and their areas", "known_error": "In our tests on 40 insulators, half of 110 measured Raman lines were met within 1.4%, and nine in ten within 7%; the line of largest area was the one that is measured strongest in 8 of 10 crystals (whose spectra we took from memory), and no efficiency was set against a measured one."}, "notes": ["Strongest means of largest area. Widths aren't calculated, and a narrow line may stand taller.", "Only a few kinds of bond are examined in naming a mode's motion, so it may also stretch others.", "Stability away from Γ wasn't calculated.", "The remaining notes are on the crystal's structure and ground state.", "The gap in r²SCAN is typically 20 to 30% too narrow, by our tests."], "structure": {"cell": {"a": 3.078, "c": 128.457}, "sites": [["Si", "3a", 0, 0, 0], ["Si", "3a", 0, 0, 0.0392], ["Si", "3a", 0, 0, 0.0784], ["Si", "3a", 0, 0, 0.1177], ["Si", "3a", 0, 0, 0.1569], ["Si", "3a", 0, 0, 0.1961], ["Si", "3a", 0, 0, 0.2353], ["Si", "3a", 0, 0, 0.2745], ["Si", "3a", 0, 0, 0.3138], ["Si", "3a", 0, 0, 0.3922], ["Si", "3a", 0, 0, 0.4706], ["Si", "3a", 0, 0, 0.549], ["Si", "3a", 0, 0, 0.6275], ["Si", "3a", 0, 0, 0.6863], ["Si", "3a", 0, 0, 0.7647], ["Si", "3a", 0, 0, 0.8432], ["Si", "3a", 0, 0, 0.9216], ["C", "3a", 0, 0, 0.0147], ["C", "3a", 0, 0, 0.0539], ["C", "3a", 0, 0, 0.0931], ["C", "3a", 0, 0, 0.1324], ["C", "3a", 0, 0, 0.1716], ["C", "3a", 0, 0, 0.2108], ["C", "3a", 0, 0, 0.25], ["C", "3a", 0, 0, 0.2892], ["C", "3a", 0, 0, 0.3285], ["C", "3a", 0, 0, 0.4069], ["C", "3a", 0, 0, 0.4854], ["C", "3a", 0, 0, 0.5638], ["C", "3a", 0, 0, 0.6422], ["C", "3a", 0, 0, 0.701], ["C", "3a", 0, 0, 0.7795], ["C", "3a", 0, 0, 0.8579], ["C", "3a", 0, 0, 0.9363]], "relaxed_in": "r²SCAN", "starting_structure": "a measured one from the Crystallography Open Database"}, "values": {"lines_allowed_by_symmetry": 66, "strongest_line_cm-1": 787, "strongest_line_percent_of_area": 35, "strongest_line_efficiency_1e-9_per_cm_per_sr": 56, "total_efficiency_1e-9_per_cm_per_sr": 160, "lines": [{"frequency_cm-1": 56, "symmetry": "E", "area_percent_of_strongest": "<1", "kinetic_energy_and_motion": "Si 70%, C 30%"}, {"frequency_cm-1": 56, "symmetry": "E", "area_percent_of_strongest": "<1", "kinetic_energy_and_motion": "Si 70%, C 30%"}, {"frequency_cm-1": 104, "symmetry": "A1", "area_percent_of_strongest": "<1", "kinetic_energy_and_motion": "Si 70%, C 30%"}, {"frequency_cm-1": 104, "symmetry": "A1", "area_percent_of_strongest": "<1", "kinetic_energy_and_motion": "Si 70%, C 30%"}, {"frequency_cm-1": 109, "symmetry": "E", "area_percent_of_strongest": "<1", "kinetic_energy_and_motion": "Si 71%, C 29%"}, {"frequency_cm-1": 109, "symmetry": "E", "area_percent_of_strongest": "<1", "kinetic_energy_and_motion": "Si 71%, C 29%"}, {"frequency_cm-1": 155, "symmetry": "E", "area_percent_of_strongest": "<1", "kinetic_energy_and_motion": "Si 72%, C 28%"}, {"frequency_cm-1": 156, "symmetry": "E", "area_percent_of_strongest": "<1", "kinetic_energy_and_motion": "Si 72%, C 28%"}, {"frequency_cm-1": 193, "symmetry": "E", "area_percent_of_strongest": "<1", "kinetic_energy_and_motion": "Si 72%, C 28%"}, {"frequency_cm-1": 197, "symmetry": "E", "area_percent_of_strongest": 8, "kinetic_energy_and_motion": "Si 73%, C 27%"}, {"frequency_cm-1": 204, "symmetry": "A1", "area_percent_of_strongest": "<1", "kinetic_energy_and_motion": "Si 71%, C 29%"}, {"frequency_cm-1": 205, "symmetry": "A1", "area_percent_of_strongest": "<1", "kinetic_energy_and_motion": "Si 71%, C 29%"}, {"frequency_cm-1": 225, "symmetry": "E", "area_percent_of_strongest": 1, "kinetic_energy_and_motion": "Si 73%, C 27%"}, {"frequency_cm-1": 227, "symmetry": "E", "area_percent_of_strongest": "<1", "kinetic_energy_and_motion": "Si 73%, C 27%"}, {"frequency_cm-1": 248, "symmetry": "E", "area_percent_of_strongest": "<1", "kinetic_energy_and_motion": "Si 74%, C 26%"}, {"frequency_cm-1": 249, "symmetry": "E", "area_percent_of_strongest": "<1", "kinetic_energy_and_motion": "Si 74%, C 26%"}, {"frequency_cm-1": 263, "symmetry": "E", "area_percent_of_strongest": "<1", "kinetic_energy_and_motion": "Si 74%, C 26%"}, {"frequency_cm-1": 263, "symmetry": "E", "area_percent_of_strongest": "<1", "kinetic_energy_and_motion": "Si 74%, C 26%"}, {"frequency_cm-1": 270, "symmetry": "E", "area_percent_of_strongest": 6, "kinetic_energy_and_motion": "Si 75%, C 25%"}, {"frequency_cm-1": 270, "symmetry": "E", "area_percent_of_strongest": 2, "kinetic_energy_and_motion": "Si 75%, C 25%"}, {"frequency_cm-1": 300, "symmetry": "A1", "area_percent_of_strongest": "<1", "kinetic_energy_and_motion": "Si 73%, C 27%"}, {"frequency_cm-1": 300, "symmetry": "A1", "area_percent_of_strongest": "<1", "kinetic_energy_and_motion": "Si 73%, C 27%"}, {"frequency_cm-1": 386, "symmetry": "A1", "area_percent_of_strongest": "<1", "kinetic_energy_and_motion": "Si 75%, C 25%"}, {"frequency_cm-1": 390, "symmetry": "A1", "area_percent_of_strongest": "<1", "kinetic_energy_and_motion": "Si 75%, C 25%"}, {"frequency_cm-1": 465, "symmetry": "A1", "area_percent_of_strongest": "<1", "kinetic_energy_and_motion": "Si 79%, C 21%"}, {"frequency_cm-1": 467, "symmetry": "A1", "area_percent_of_strongest": "<1", "kinetic_energy_and_motion": "Si 79%, C 21%"}, {"frequency_cm-1": 531, "symmetry": "A1", "area_percent_of_strongest": "<1", "kinetic_energy_and_motion": "Si 84%, C 16%"}, {"frequency_cm-1": 532, "symmetry": "A1", "area_percent_of_strongest": "<1", "kinetic_energy_and_motion": "Si 84%, C 16%"}, {"frequency_cm-1": 581, "symmetry": "A1", "area_percent_of_strongest": "<1", "kinetic_energy_and_motion": "Si 92%"}, {"frequency_cm-1": 582, "symmetry": "A1", "area_percent_of_strongest": "<1", "kinetic_energy_and_motion": "Si 92%"}, {"frequency_cm-1": 610, "symmetry": "A1", "area_percent_of_strongest": 2, "kinetic_energy_and_motion": "Si 99%"}, {"frequency_cm-1": 611, "symmetry": "A1", "area_percent_of_strongest": "<1", "kinetic_energy_and_motion": "Si 99%"}, {"frequency_cm-1": 769, "symmetry": "E", "area_percent_of_strongest": "<1", "kinetic_energy_and_motion": "C 75%, Si 25%; stretches Si–C"}, {"frequency_cm-1": 770, "symmetry": "E", "area_percent_of_strongest": "<1", "kinetic_energy_and_motion": "C 75%, Si 25%; stretches Si–C"}, {"frequency_cm-1": 771, "symmetry": "E", "area_percent_of_strongest": "<1", "kinetic_energy_and_motion": "C 74%, Si 26%; stretches Si–C"}, {"frequency_cm-1": 771, "symmetry": "E", "area_percent_of_strongest": 2, "kinetic_energy_and_motion": "C 74%, Si 26%; stretches Si–C"}, {"frequency_cm-1": 774, "symmetry": "E", "area_percent_of_strongest": "<1", "kinetic_energy_and_motion": "C 74%, Si 26%; stretches Si–C"}, {"frequency_cm-1": 774, "symmetry": "E", "area_percent_of_strongest": 5, "kinetic_energy_and_motion": "C 74%, Si 26%; stretches Si–C"}, {"frequency_cm-1": 777, "symmetry": "E", "area_percent_of_strongest": "<1", "kinetic_energy_and_motion": "C 73%, Si 27%; stretches Si–C"}, {"frequency_cm-1": 778, "symmetry": "E", "area_percent_of_strongest": 63, "kinetic_energy_and_motion": "C 73%, Si 27%; stretches Si–C"}, {"frequency_cm-1": 785, "symmetry": "E", "area_percent_of_strongest": 27, "kinetic_energy_and_motion": "C 73%, Si 27%; stretches Si–C"}, {"frequency_cm-1": 787, "symmetry": "A1", "area_percent_of_strongest": 100, "kinetic_energy_and_motion": "C 70%, Si 30%; stretches Si–C"}, {"frequency_cm-1": 788, "symmetry": "E", "area_percent_of_strongest": 1, "kinetic_energy_and_motion": "C 73%, Si 27%; stretches Si–C"}, {"frequency_cm-1": 792, "symmetry": "E", "area_percent_of_strongest": 2, "kinetic_energy_and_motion": "C 72%, Si 28%; stretches Si–C"}, {"frequency_cm-1": 792, "symmetry": "E", "area_percent_of_strongest": "<1", "kinetic_energy_and_motion": "C 72%, Si 28%; stretches Si–C"}, {"frequency_cm-1": 796, "symmetry": "E", "area_percent_of_strongest": "<1", "kinetic_energy_and_motion": "C 71%, Si 29%; stretches Si–C"}, {"frequency_cm-1": 796, "symmetry": "E", "area_percent_of_strongest": 1, "kinetic_energy_and_motion": "C 71%, Si 29%; stretches Si–C"}, {"frequency_cm-1": 799, "symmetry": "E", "area_percent_of_strongest": "<1", "kinetic_energy_and_motion": "C 70%, Si 30%; stretches Si–C"}, {"frequency_cm-1": 800, "symmetry": "E", "area_percent_of_strongest": 4, "kinetic_energy_and_motion": "C 70%, Si 30%; stretches Si–C"}, {"frequency_cm-1": 801, "symmetry": "E", "area_percent_of_strongest": 49, "kinetic_energy_and_motion": "C 70%, Si 30%; stretches Si–C"}, {"frequency_cm-1": 847, "symmetry": "A1", "area_percent_of_strongest": "<1", "kinetic_energy_and_motion": "C 99%; stretches Si–C"}, {"frequency_cm-1": 848, "symmetry": "A1", "area_percent_of_strongest": 1, "kinetic_energy_and_motion": "C 99%; stretches Si–C"}, {"frequency_cm-1": 862, "symmetry": "A1", "area_percent_of_strongest": "<1", "kinetic_energy_and_motion": "C 92%; stretches Si–C"}, {"frequency_cm-1": 862, "symmetry": "A1", "area_percent_of_strongest": "<1", "kinetic_energy_and_motion": "C 92%; stretches Si–C"}, {"frequency_cm-1": 884, "symmetry": "A1", "area_percent_of_strongest": "<1", "kinetic_energy_and_motion": "C 84%, Si 16%; stretches Si–C"}, {"frequency_cm-1": 885, "symmetry": "A1", "area_percent_of_strongest": "<1", "kinetic_energy_and_motion": "C 84%, Si 16%; stretches Si–C"}, {"frequency_cm-1": 907, "symmetry": "A1", "area_percent_of_strongest": "<1", "kinetic_energy_and_motion": "C 79%, Si 21%; stretches Si–C"}, {"frequency_cm-1": 909, "symmetry": "A1", "area_percent_of_strongest": "<1", "kinetic_energy_and_motion": "C 79%, Si 21%; stretches Si–C"}, {"frequency_cm-1": 928, "symmetry": "A1", "area_percent_of_strongest": "<1", "kinetic_energy_and_motion": "C 75%, Si 25%; stretches Si–C"}, {"frequency_cm-1": 933, "symmetry": "A1", "area_percent_of_strongest": "<1", "kinetic_energy_and_motion": "C 75%, Si 25%; stretches Si–C"}, {"frequency_cm-1": 948, "symmetry": "A1", "area_percent_of_strongest": "<1", "kinetic_energy_and_motion": "C 73%, Si 27%; stretches Si–C"}, {"frequency_cm-1": 949, "symmetry": "A1", "area_percent_of_strongest": "<1", "kinetic_energy_and_motion": "C 73%, Si 27%; stretches Si–C"}, {"frequency_cm-1": 961, "symmetry": "A1", "area_percent_of_strongest": "<1", "kinetic_energy_and_motion": "C 71%, Si 29%; stretches Si–C"}, {"frequency_cm-1": 961, "symmetry": "A1", "area_percent_of_strongest": "<1", "kinetic_energy_and_motion": "C 71%, Si 29%; stretches Si–C"}, {"frequency_cm-1": 969, "symmetry": "A1", "area_percent_of_strongest": "<1", "kinetic_energy_and_motion": "C 70%, Si 30%; stretches Si–C"}, {"frequency_cm-1": 969, "symmetry": "A1", "area_percent_of_strongest": "<1", "kinetic_energy_and_motion": "C 70%, Si 30%; stretches Si–C"}], "optical_modes_by_where_symmetry_allows_them": {"Raman and infrared": "33A1 + 33E"}, "mean_electronic_permittivity": 6.62}, "measured": ["Measured on SiC (phase not stated): electronic permittivity 6.7 (approximate).", "Measured on SiC (3C, F-43m): electronic permittivity 6.52 (300 K).", "Measured on SiC (3C, F-43m): electronic permittivity 6.52."], "ground_state": {"method": "r²SCAN", "program": "dft", "energy_above_hull_meV_per_atom": 0, "magnetic_order": "none"}, "notes_on_the_results": {"notes": ["A spectrum might not resolve the strongest and the lines at 785.5 and 788.1 cm⁻¹. As one line, they would have an efficiency of 71.7 × 10⁻⁹ per cm and steradian, but only vibrations that symmetry makes equal count as one line here.", "In the vibration at 787 cm⁻¹, with the largest move of an atom taken as 0.1 Å, the first-order changes of length include −0.05 to +0.14 Å for Si–C (1.88 to 1.89 Å long).", "Polar modes are given at their transverse frequencies, with only the Raman area that is scattered within about 15 cm⁻¹ of those. Their longitudinal and oblique waves scatter at other frequencies, up to 978 cm⁻¹, and are left out of the lines, the total and the shares."]}, "run_times": {"this_property": ["r²SCAN DFPT Γ-point phonons, permittivity and Born charges with their ground state (34 atoms, 64 k-points, further k-points of its own for the field's response): 3.0 min on 16 vCPUs (AMD EPYC).", "r²SCAN DFPT Raman tensors and χ⁽²⁾ with their ground state (34 atoms, 25 k-points, 675-point k-mesh for the density and further k-points of its own for the field's response): 5.5 min on 16 vCPUs (AMD EPYC).", "Together these used 2.3 vCPU-hours."]}}